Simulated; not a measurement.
{"formula": "TmPdAs", "space_group": "Pnma", "property": "relaxed structure and formation energy", "method": {"name": "r²SCAN", "program": "our DFT code", "known_error": "On compounds of trivalent lanthanides with 4f in the core in our tests, it missed measured volumes by 1.5% and five formation enthalpies by 0.1 eV per atom on average. Its competing phases and elements may have used any of our builds. Put on one zero, their energies agreed within 0.13 meV per atom in nine of ten, but about one magnetic run in fifty ended in another state."}, "notes": ["A learned potential took the relaxation's first steps, and DFT finished it. No distortion of lower symmetry was looked for, except any that an order of spins or orbitals brings, so the crystal may be unstable against one.", "The hull is built from a list of measured and predicted phases of these elements, in the same method. Most of those were relaxed by a learned potential and then loosely by DFT, which in a few left the potential's cell as it was.", "Tm is calculated as trivalent, with its 4f electrons held in the core, so their moment and levels are left out. Its PAW file is pslibrary's, regenerated with an added f projector that was set by agreement with VASP.", "Holding 4f in the core leaves false steps in formation energy from one lanthanide to the next. The energy above the hull mostly cancels these steps. A frozen 4f shell overstates the lanthanides' contraction."], "caution": "Some of these results are doubtful; see the notes after them.", "values": {"formation_energy_eV_per_atom": -1.312, "energy_above_hull_meV_per_atom": 8, "band_gap_eV": 0.0, "states_at_fermi_level_per_eV_per_atom": 0.015, "unenhanced_sommerfeld_coefficient_mJ_per_K2_per_mol_of_atoms": 0.03, "density_g_per_cm3": 10.46, "volume_Å3_per_atom": 18.53, "magnetic_order_without_4f_moments": "none", "dimensions_of_bonding": 3, "is_polar": false, "nearest_neighbours_Å": {"Pd–As": 2.59, "Tm–As": 2.86}, "neighbours": {"Tm": "5 As (3 at 2.86 and 2 at 2.94 Å), 6 Pd at 3.01 to 3.41 Å and 4 Tm (2 at 3.60 and 2 at 3.68 Å) [1 more As at 3.94 Å]", "Pd": "4 As (1 at 2.59, 2 at 2.62 and 1 at 2.81 Å), 2 Pd at 2.99 Å and 6 Tm at 3.01 to 3.41 Å [PdAs₄ tetrahedron, angles 97 to 116°]", "As": "4 Pd (1 at 2.59, 2 at 2.62 and 1 at 2.81 Å) and 5 Tm (3 at 2.86 and 2 at 2.94 Å)"}, "lowest_mixture_of_other_formulas": [{"formula": "TmAs", "space_group": "Fm-3m", "share_of_atoms": 0.533, "formation_energy_eV_per_atom": -1.789, "structure_is_from": "the Materials Project"}, {"formula": "TmPd5As", "space_group": "P4/mmm", "share_of_atoms": 0.467, "formation_energy_eV_per_atom": -0.783, "structure_is_from": "Alexandria"}], "energy_above_that_mixture_meV_per_atom": 8}, "structure": {"cell": {"a": 6.972, "b": 4.054, "c": 7.869}, "sites": [["Tm", "4c", 0.035, 0.25, 0.1924], ["Pd", "4c", 0.1399, 0.25, 0.5634], ["As", "4c", 0.2426, 0.25, 0.8791]], "relaxed_in": "r²SCAN", "before_relaxation": {"source": "a calculated one from the Materials Project", "space_group": "Pnma", "cell": {"a": 6.976, "b": 4.063, "c": 7.867}, "sites": [["Tm", "4c", 0.0342, 0.25, 0.1918], ["Pd", "4c", 0.1417, 0.25, 0.563], ["As", "4c", 0.2436, 0.25, 0.8788]]}}, "notes_on_the_results": {"notes": ["The states at the Fermi level are averaged over about 0.1 eV. The mesh of k-points doesn't resolve so few, so they and the Sommerfeld coefficient are only rough.", "Through its 5 As, Tm shares edges with 6 Tm and 6 Pd, and corners with 8 Tm (Tm–As–Tm 134 to 138°) and 8 Pd. Through its 4 As, Pd shares edges with 6 Tm and 2 Pd, and corners with 8 Tm and 8 Pd (Pd–As–Pd 101 to 128°).", "The formation energy is relative to hcp Tm (taken without spin, though weak 5d moments would lower that metal by about 25 meV per atom in r²SCAN with 4f frozen), fcc Pd (ferromagnetic in r²SCAN, unlike the real metal; the moments lower that metal by about 10 meV per Pd atom) and black As (not its usual form).", "Learned potentials relaxed some other structures of this formula and put them higher, and DFT didn't calculate them, so one may still be lower. The nearest are in space groups P6_3/mmc and P6_3mc, and are estimated to lie about 15 and 15 meV per atom higher.", "The relaxed crystal is itself among the listed phases, one from the Materials Project, and the Materials Project or the COD lists a sample in its space group.", "No lower state came from starting with parallel spins.", "Any gap is under 0.05 eV, as the valence and conduction bands touch or nearly do.", "Its bands, in r²SCAN, touch or overlap only slightly, and that functional can close a real gap."]}, "run_times": {"relaxation_and_ground_state": ["The learned potential PET-OMat, first guess at the structure, which DFT may not use (12 atoms): 9 s on 4 vCPUs (AMD EPYC).", "Our DFT code, r²SCAN single point, 5 runs (12 atoms): from 15 s (160 k-points, light settings) to 26 s (160 k-points, spin-polarised, light settings) on 4 vCPUs (AMD EPYC), summing to 1.7 min.", "Our DFT code, r²SCAN single point (12 atoms, 400 k-points): 14 s on 16 vCPUs (Intel Xeon).", "Our DFT code, r²SCAN relaxation (12 atoms, 90 k-points, 6 steps): 10 s on 16 vCPUs (AMD EPYC).", "Our DFT code, r²SCAN single point with band energies, 2 runs (12 atoms, 224 k-points): 17 s (bands at 200 k-points) and 28 s (bands at 586 k-points) on 16 vCPUs (AMD EPYC).", "Our DFT code, r²SCAN single point with band energies, 2 runs (12 atoms, 224 k-points): 30 s (bands at 24 k-points) and 31 s (bands at 35 k-points) on 4 vCPUs (AMD EPYC).", "Together these used 30 vCPU-minutes."]}}